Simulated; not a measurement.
{"formula": "Ba3Lu4O9", "space_group": "R32", "property": "dielectric response", "method": {"name": "r²SCAN perturbation theory, at 0 K", "program": "dft", "known_error": "In our tests against measurements, in r²SCAN, electronic permittivities of main-group and closed-shell compounds were typically 4% too high (65 crystals)."}, "notes": ["The indices and the reflectance, at normal incidence, hold well below the gap and above the vibrations, and the polarisability is by Clausius and Mossotti's relation. A single permittivity is a mean over directions, and the single index and the reflectance follow from the mean electronic permittivity. The principal indices are listed lowest first, and the birefringence is their spread.", "Tensors have x along a and y in the plane of a and b, and a Born tensor is that of the atom at its site's listed position, with a row for each direction of the field. An element's sites are numbered in the structure's order.", "The listed frequencies are harmonic, at Γ and transverse, with each degenerate set given once. Stability away from Γ wasn't calculated.", "The remaining notes are on the crystal's structure and ground state.", "The gap in r²SCAN is typically 20 to 30% too narrow, by our tests."], "caution": "Some of these results are doubtful; see the notes after them.", "values": {"static_permittivity": null, "electronic_permittivity": 4.03, "ionic_permittivity": null, "refractive_index": 2.01, "principal_refractive_indices": [1.992, 1.992, 2.036], "birefringence": 0.044, "reflectance_below_the_gap": 0.112, "electronic_polarisability_Å3_per_formula_unit": 31.0, "static_permittivity_tensor": null, "electronic_permittivity_tensor": [[3.97, 0, 0], [0, 3.97, 0], [0, 0, 4.14]], "born_charges_e": [{"site": "Ba1", "mean": 2.77, "tensor": [[2.94, 0, 0], [0, 2.94, 0], [0, 0, 2.41]]}, {"site": "Ba2", "mean": 2.72, "tensor": [[2.85, -0.01, 0], [0.01, 2.85, 0], [0, 0, 2.45]]}, {"site": "Lu1", "mean": 3.3, "tensor": [[3.03, 0, 0], [0, 3.03, 0], [0, 0, 3.83]]}, {"site": "Lu2", "mean": 3.85, "tensor": [[3.63, -0.05, 0], [0.05, 3.63, 0], [0, 0, 4.28]]}, {"site": "O1", "mean": -2.62, "tensor": [[-2.11, 0, 0], [0, -3.09, -0.39], [0, -0.58, -2.66]]}, {"site": "O2", "mean": -2.44, "tensor": [[-2.62, -0.5, 0.5], [-0.5, -2.11, 0.18], [0.49, 0.08, -2.59]]}], "infrared_active_frequencies_cm-1": [25, 74, 78, 78, 105, 121, 129, 133, 159, 186, 186, 204, 229, 250, 275, 329, 344, 408, 464, 513, 520, 572, 690], "permittivity_that_each_adds": null, "other_optical_frequencies_cm-1": [109, 126, 156, 187, 210, 411, 632], "highest_polar_longitudinal_frequency_cm-1": 690}, "structure": {"cell": {"a": 6, "c": 24.89}, "sites": [["Ba", "3a", 0, 0, 0], ["Ba", "6c", 0, 0, 0.4183], ["Lu", "6c", 0, 0, 0.157], ["Lu", "6c", 0, 0, 0.2819], ["O", "9d", 0.5498, 0, 0], ["O", "18f", 0.0122, 0.4611, 0.4436]], "relaxed_in": "r²SCAN", "starting_structure": "a calculated one from the Open Quantum Materials Database"}, "ground_state": {"method": "r²SCAN", "program": "dft", "energy_above_hull_meV_per_atom": 8, "magnetic_order": "none"}, "notes_on_the_results": {"notes": ["The static permittivity is too unsure to count as a result. It rests on a polar vibration so soft, at 25 cm⁻¹, that a small error in the forces would change it by more than a fifth. As calculated, the static permittivity would be 21.4 in the plane of a and b and 58.0 along c, with a mean of 33.6. The polar vibrations' mean frequency, weighted by what each adds and taken over inverse squares, is only roughly 36 cm⁻¹.", "The lowest optical vibration's kinetic energy is 73% Ba and 20% O, and the highest one's 99% O.", "The remaining notes are on the crystal's structure and ground state.", "The crystal lies 8 meV per atom above another structure of this formula, one from the Materials Project in space group R3."]}, "run_times": {"this_property": ["r²SCAN DFPT Γ-point phonons, permittivity and Born charges with their ground state (16 atoms, 49 k-points, 64-point k-mesh for the field's response in a reduced basis): 14 min on 16 vCPUs (AMD EPYC)."]}}